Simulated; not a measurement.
{"material": "amorphous SiTiO₄ on InGaP₂", "family": "amorphous insulators on silicon, germanium and other cubic channels", "design": {"channel": "InGaP2", "host": "Si", "guest": "Ti", "share": 0.5, "nitrogen": 0}, "what": "one periodic stack of amorphous SiTiO₄ and InGaP₂(001), with two interfaces", "formula": "Ga24In24Ti23O104P40Si23", "method": "A stack is periodic, with two abrupt interfaces on InGaP₂(001), and has no native oxide, interlayer, hydrogen or fixed charge. Both of the channel's faces end in Ga and In. The insulator has just enough extra anions to take the electrons of the faces' cut bonds. The channel is an unstrained, ordered cell of eight atoms, and not a random alloy. The insulator was melted and quenched between the faces by the learned potential PET-MAD, with every mass set to 25 u, under restraints that keep the channel whole, its back bonds free of anions, the anions apart and the film unpolarised. Then r²SCAN relaxed it for up to about eight steps at one k-point, with the channel's inner planes held, and lined up the two sides by the potentials at their atoms. The insulator's edges are medians over 6 cells of the glass alone, which PET-MAD quenched and r²SCAN relaxed. They are from PBE0 with 1/ε∞ of exact exchange, in one snapshot of PET-MAD's zero-point and 300 K vibrations. The channel's edges are HSE06's at r²SCAN's lattice, with the valence edge raised as spin–orbit coupling raises r²SCAN's. The code is our DFT code, but for the channel's lattice and spin–orbit shift and the glass's ε∞, which are VASP's.", "check_against_measurements": {"summary": "This method failed its check, against internal photoemission from one group on 12 channels and photoemission from seven groups on silicon. Between channels, a change in the insulator's conduction edge over the channel's valence edge was 0.68 eV off (root mean square), where 0.5 was allowed and predicting no change gives 0.70. A change of insulator was 0.69 eV off for electrons, against 0.64, and 0.87 for holes, against 0.92. Without silica, both were about twice as far off as predicting no change. Against internal photoemission, the conduction edges of insulators other than silica lay 0.5 eV too low on silicon, on average, and 0.5 eV too high on germanium. Barriers for holes were 0.7 eV too high on average, and Al₂O₃'s and HfO₂'s on silicon 0.9 to 2.3 eV too high. Nine of the alloy channels weren't compared, SiGe among them. The channel's gap, which the barrier for electrons subtracts, is unchecked, as are the density, the permittivity and the bonds.", "properties": {}}, "caveats": ["The potential feels no long-range field, and it sets where the ions near the interface end up, and so the interface's dipole. Melting eight pairs again in r²SCAN moved their mean barriers by up to 0.7 eV, and the standard errors leave that out.", "A stack has a gap if r²SCAN gives it over 0.3 eV at its one k-point. The others are averaged in, and the mean is unsound if they are the majority.", "By our own rule, a cell is partly crystallised if its cations' strongest Bragg peak is over half a perfect crystal's. Glassy ones have 0.15 to 0.4 of it, and some lie between.", "The hybrid's gaps of these glasses can miss those of real films by about 2 eV either way. Silica's is 9.9 eV against a measured 8.9 (Afanas'ev and Stesmans, 2000)."], "this_stack": {"electron_barrier_ev": 2.105, "hole_barrier_ev": 2.732, "r2scan_gap_at_one_k_point_ev": 1.296}, "mean_of_all_stacks": {"electron_barrier_ev": 1.81, "hole_barrier_ev": 3.028, "percent_with_a_gap": 100.0}, "partly_crystallised": false, "strongest_bragg_peak_of_the_cations": 0.285, "mean_atom_of_the_channel_faces": {"bonds_to_insulator_anions": 2.312, "bonds_to_insulator_cations": 0.188, "bonds_along_the_face": 0.0, "share_with_under_four_bonds": 0.0}, "largest_force_left_ev_angstrom": 0.115, "quench_ps": 13.8, "structure_from_learned_potential": {"lattice_angstrom": [[11.355, 0.0, 0.0], [0.0, 11.355, 0.0], [0.0, 0.0, 33.49]], "sites_fractional": [["Ga", 0.0397, 0.0284, 0.4313], ["In", 0.2776, 0.2585, 0.4165], ["Ga", 0.0065, 0.4906, 0.4176], ["In", 0.2626, 0.7531, 0.4295], ["Ga", 0.4869, 0.9682, 0.4231], ["In", 0.762, 0.2736, 0.4187], ["Ga", 0.4854, 0.4986, 0.4085], ["In", 0.7508, 0.7009, 0.4278], ["P", 0.1185, 0.3654, 0.3777], ["P", 0.4056, 0.1215, 0.3803], ["P", 0.1115, 0.8736, 0.3872], ["P", 0.3747, 0.6364, 0.3754], ["P", 0.6145, 0.3747, 0.3752], ["P", 0.8965, 0.1278, 0.3865], ["P", 0.627, 0.8581, 0.386], ["P", 0.8921, 0.6177, 0.3778], ["Ga", 0.9983, 0.2456, 0.3377], ["In", 0.2514, 0.9957, 0.3432], ["Ga", 0.0018, 0.7579, 0.34], ["In", 0.247, 0.4999, 0.3367], ["Ga", 0.5013, 0.2484, 0.3361], ["In", 0.7535, 0.9987, 0.3426], ["Ga", 0.5042, 0.7532, 0.3381], ["In", 0.751, 0.5014, 0.3358], ["P", 0.1144, 0.125, 0.2967], ["P", 0.3856, 0.375, 0.2967], ["P", 0.1144, 0.625, 0.2967], ["P", 0.3856, 0.875, 0.2967], ["P", 0.6144, 0.125, 0.2967], ["P", 0.8856, 0.375, 0.2967], ["P", 0.6144, 0.625, 0.2967], ["P", 0.8856, 0.875, 0.2967], ["Ga", 0.0, 0.0, 0.2543], ["In", 0.25, 0.25, 0.2543], ["Ga", 0.0, 0.5, 0.2543], ["In", 0.25, 0.75, 0.2543], ["Ga", 0.5, 0.0, 0.2543], ["In", 0.75, 0.25, 0.2543], ["Ga", 0.5, 0.5, 0.2543], ["In", 0.75, 0.75, 0.2543], ["P", 0.1144, 0.375, 0.2119], ["P", 0.3856, 0.125, 0.2119], ["P", 0.1144, 0.875, 0.2119], ["P", 0.3856, 0.625, 0.2119], ["P", 0.6144, 0.375, 0.2119], ["P", 0.8856, 0.125, 0.2119], ["P", 0.6144, 0.875, 0.2119], ["P", 0.8856, 0.625, 0.2119], ["Ga", 0.0, 0.25, 0.1695], ["In", 0.25, 0.0, 0.1695], ["Ga", 0.0, 0.75, 0.1695], ["In", 0.25, 0.5, 0.1695], ["Ga", 0.5, 0.25, 0.1695], ["In", 0.75, 0.0, 0.1695], ["Ga", 0.5, 0.75, 0.1695], ["In", 0.75, 0.5, 0.1695], ["P", 0.1144, 0.125, 0.1271], ["P", 0.3856, 0.375, 0.1271], ["P", 0.1144, 0.625, 0.1271], ["P", 0.3856, 0.875, 0.1271], ["P", 0.6144, 0.125, 0.1271], ["P", 0.8856, 0.375, 0.1271], ["P", 0.6144, 0.625, 0.1271], ["P", 0.8856, 0.875, 0.1271], ["Ga", 0.0025, 0.9978, 0.0821], ["In", 0.2406, 0.2575, 0.087], ["Ga", 0.9925, 0.5057, 0.088], ["In", 0.2403, 0.761, 0.0854], ["Ga", 0.5017, 0.0028, 0.0867], ["In", 0.7489, 0.2456, 0.0812], ["Ga", 0.4993, 0.5012, 0.0844], ["In", 0.7419, 0.7581, 0.0846], ["P", 0.1103, 0.3898, 0.0462], ["P", 0.369, 0.1208, 0.0491], ["P", 0.1225, 0.8855, 0.0364], ["P", 0.3757, 0.6291, 0.0458], ["P", 0.6094, 0.3771, 0.0385], ["P", 0.8863, 0.1145, 0.0361], ["P", 0.6268, 0.902, 0.0437], ["P", 0.8746, 0.6192, 0.0463], ["Ga", 0.996, 0.2688, 0.0063], ["In", 0.302, 0.9961, 0.9901], ["Ga", 0.9957, 0.7437, 0.0079], ["In", 0.2163, 0.5371, 0.0033], ["Ga", 0.4562, 0.2635, 0.008], ["In", 0.7897, 0.9952, 0.9758], ["Ga", 0.4889, 0.775, 0.0163], ["In", 0.7643, 0.4834, 0.997], ["O", 0.911, 0.339, 0.7304], ["O", 0.1277, 0.0835, 0.622], ["Ti", 0.094, 0.6207, 0.9157], ["Ti", 0.2593, 0.5251, 0.8324], ["O", 0.9655, 0.5207, 0.5139], ["O", 0.9459, 0.748, 0.5386], ["O", 0.5346, 0.2232, 0.7769], ["O", 0.878, 0.8153, 0.9744], ["Si", 0.2717, 0.199, 0.7204], ["O", 0.8843, 0.04, 0.8306], ["O", 0.2178, 0.829, 0.8217], ["O", 0.7336, 0.3519, 0.5178], ["O", 0.3642, 0.4205, 0.4385], ["Ti", 0.2541, 0.4928, 0.4739], ["O", 0.2404, 0.5228, 0.9416], ["O", 0.4509, 0.8767, 0.6834], ["O", 0.8281, 0.5141, 0.842], ["O", 0.7446, 0.6128, 0.497], ["O", 0.0529, 0.2272, 0.7834], ["O", 0.6639, 0.2815, 0.7171], ["O", 0.1575, 0.9219, 0.5482], ["Ti", 0.782, 0.7384, 0.5337], ["Si", 0.5488, 0.0836, 0.7861], ["Ti", 0.2006, 0.8782, 0.8727], ["O", 0.5341, 0.1353, 0.8946], ["O", 0.6246, 0.3346, 0.8516], ["O", 0.5304, 0.2125, 0.5298], ["O", 0.3741, 0.876, 0.5174], ["O", 0.5191, 0.7363, 0.6094], ["Ti", 0.065, 0.0425, 0.6749], ["Ti", 0.6806, 0.4641, 0.8228], ["Si", 0.809, 0.044, 0.7899], ["O", 0.586, 0.7063, 0.9775], ["O", 0.5781, 0.9627, 0.55], ["Si", 0.1766, 0.2259, 0.492], ["O", 0.1772, 0.7462, 0.5033], ["O", 0.9808, 0.0448, 0.5601], ["O", 0.5808, 0.5634, 0.7956], ["Ti", 0.9533, 0.8334, 0.7359], ["Ti", 0.6872, 0.2647, 0.8945], ["Ti", 0.1796, 0.202, 0.917], ["O", 0.9705, 0.4626, 0.9081], ["O", 0.2205, 0.0744, 0.9426], ["Ti", 0.3978, 0.0776, 0.8664], ["O", 0.5293, 0.0168, 0.7445], ["O", 0.5925, 0.5837, 0.4414], ["O", 0.4131, 0.859, 0.9744], ["Ti", 0.8258, 0.4672, 0.4971], ["O", 0.0822, 0.9789, 0.8741], ["O", 0.1592, 0.3578, 0.4724], ["Ti", 0.196, 0.2256, 0.8088], ["Ti", 0.5219, 0.6265, 0.4896], ["O", 0.4689, 0.4776, 0.9238], ["Ti", 0.5863, 0.9411, 0.7021], ["O", 0.4085, 0.242, 0.7099], ["O", 0.6718, 0.0365, 0.8046], ["Ti", 0.9461, 0.0719, 0.8791], ["O", 0.7942, 0.9056, 0.5348], ["O", 0.36, 0.3791, 0.9856], ["O", 0.6665, 0.8105, 0.7142], ["O", 0.1152, 0.2035, 0.5333], ["Si", 0.3852, 0.4752, 0.5553], ["O", 0.8323, 0.2159, 0.8838], ["O", 0.7619, 0.3944, 0.9173], ["Si", 0.5568, 0.5582, 0.7481], ["O", 0.6396, 0.5586, 0.8765], ["O", 0.2967, 0.314, 0.913], ["O", 0.0705, 0.2652, 0.9558], ["O", 0.2809, 0.1665, 0.7689], ["O", 0.638, 0.2357, 0.4596], ["O", 0.7407, 0.3848, 0.7813], ["O", 0.256, 0.1546, 0.8581], ["O", 0.3221, 0.2225, 0.4957], ["O", 0.466, 0.6555, 0.73], ["Si", 0.7338, 0.6892, 0.7019], ["O", 0.1477, 0.5596, 0.869], ["Si", 0.8247, 0.7341, 0.9381], ["O", 0.3728, 0.6373, 0.4708], ["O", 0.7233, 0.8607, 0.6245], ["O", 0.4826, 0.7108, 0.9026], ["O", 0.0766, 0.6388, 0.9752], ["O", 0.1604, 0.7606, 0.9078], ["Si", 0.5131, 0.904, 0.5117], ["O", 0.3002, 0.7507, 0.5762], ["O", 0.3422, 0.9095, 0.4281], ["O", 0.5812, 0.773, 0.5064], ["Si", 0.7813, 0.2937, 0.7468], ["O", 0.3791, 0.3375, 0.5648], ["O", 0.0516, 0.7643, 0.7715], ["O", 0.8539, 0.938, 0.761], ["O", 0.6842, 0.5793, 0.727], ["O", 0.7207, 0.6831, 0.5774], ["O", 0.1228, 0.5765, 0.4505], ["O", 0.4986, 0.5151, 0.5276], ["O", 0.3266, 0.6934, 0.6539], ["Si", 0.0307, 0.258, 0.7356], ["O", 0.1634, 0.3008, 0.7205], ["O", 0.9976, 0.1462, 0.7076], ["O", 0.871, 0.7173, 0.7092], ["Si", 0.1911, 0.7542, 0.781], ["Ti", 0.9803, 0.9271, 0.5297], ["Si", 0.7112, 0.0173, 0.5521], ["Ti", 0.0265, 0.6644, 0.4951], ["O", 0.9245, 0.7173, 0.4608], ["O", 0.7797, 0.6018, 0.9507], ["Ti", 0.5569, 0.8041, 0.9386], ["O", 0.6127, 0.9749, 0.9496], ["O", 0.8714, 0.4205, 0.4457], ["O", 0.7358, 0.121, 0.5205], ["O", 0.6746, 0.1946, 0.9486], ["O", 0.8845, 0.0226, 0.9246], ["Ti", 0.9306, 0.3181, 0.9223], ["O", 0.3861, 0.5492, 0.5958], ["Si", 0.6599, 0.7361, 0.6189], ["O", 0.6973, 0.6548, 0.6558], ["O", 0.8116, 0.1653, 0.765], ["O", 0.221, 0.0926, 0.6939], ["O", 0.4502, 0.0452, 0.8185], ["O", 0.1491, 0.1436, 0.4517], ["Ti", 0.1537, 0.0824, 0.5718], ["Si", 0.5013, 0.5748, 0.8886], ["O", 0.8796, 0.348, 0.9782], ["O", 0.9229, 0.6847, 0.9054], ["O", 0.3486, 0.9416, 0.8861], ["O", 0.0412, 0.2151, 0.886], ["O", 0.5418, 0.9847, 0.4738], ["O", 0.3209, 0.1135, 0.5635], ["Si", 0.5259, 0.2921, 0.7339], ["Si", 0.565, 0.1072, 0.942], ["O", 0.7448, 0.0635, 0.5955], ["O", 0.2391, 0.3745, 0.8159], ["Si", 0.6551, 0.2315, 0.507], ["O", 0.4044, 0.5478, 0.8541], ["Si", 0.383, 0.6864, 0.6102], ["O", 0.4539, 0.1445, 0.9687], ["Si", 0.2553, 0.8208, 0.537], ["Ti", 0.3697, 0.7543, 0.7034], ["Ti", 0.8145, 0.5366, 0.8938], ["O", 0.9099, 0.0017, 0.6488], ["Si", 0.775, 0.9931, 0.6372], ["O", 0.2308, 0.6193, 0.7905], ["Si", 0.3904, 0.2149, 0.5398], ["O", 0.68, 0.0332, 0.671], ["O", 0.5001, 0.431, 0.7382], ["O", 0.7148, 0.7993, 0.9178], ["Si", 0.3448, 0.4225, 0.9392], ["O", 0.2636, 0.7955, 0.7414], ["O", 0.0526, 0.9025, 0.7021], ["O", 0.2696, 0.5014, 0.5269], ["O", 0.9893, 0.9697, 0.4785]]}, "structure_after_r2scan": {"lattice_angstrom": [[11.355, 0.0, 0.0], [0.0, 11.355, 0.0], [0.0, 0.0, 33.49]], "sites_fractional": [["Ga", 0.0438, 0.0238, 0.4312], ["In", 0.2748, 0.2609, 0.4169], ["Ga", 0.0002, 0.4837, 0.4192], ["In", 0.2698, 0.7536, 0.4329], ["Ga", 0.4841, 0.972, 0.4236], ["In", 0.7619, 0.2705, 0.4206], ["Ga", 0.4871, 0.4962, 0.4086], ["In", 0.743, 0.7042, 0.426], ["P", 0.1158, 0.3648, 0.3781], ["P", 0.4034, 0.1235, 0.3806], ["P", 0.1153, 0.8687, 0.3878], ["P", 0.3753, 0.6366, 0.3766], ["P", 0.6163, 0.371, 0.3756], ["P", 0.898, 0.1263, 0.3875], ["P", 0.6234, 0.8598, 0.3854], ["P", 0.8932, 0.6193, 0.3798], ["Ga", 0.9968, 0.2448, 0.3378], ["In", 0.2506, 0.9953, 0.3433], ["Ga", 0.0033, 0.7572, 0.34], ["In", 0.2468, 0.5003, 0.3374], ["Ga", 0.501, 0.2479, 0.336], ["In", 0.7538, 0.9993, 0.3429], ["Ga", 0.5031, 0.7526, 0.338], ["In", 0.7518, 0.5019, 0.3368], ["P", 0.1144, 0.125, 0.2967], ["P", 0.3856, 0.375, 0.2967], ["P", 0.1144, 0.625, 0.2967], ["P", 0.3856, 0.875, 0.2967], ["P", 0.6144, 0.125, 0.2967], ["P", 0.8856, 0.375, 0.2967], ["P", 0.6144, 0.625, 0.2967], ["P", 0.8856, 0.875, 0.2967], ["Ga", 0.0, 0.0, 0.2543], ["In", 0.25, 0.25, 0.2543], ["Ga", 0.0, 0.5, 0.2543], ["In", 0.25, 0.75, 0.2543], ["Ga", 0.5, 0.0, 0.2543], ["In", 0.75, 0.25, 0.2543], ["Ga", 0.5, 0.5, 0.2543], ["In", 0.75, 0.75, 0.2543], ["P", 0.1144, 0.375, 0.2119], ["P", 0.3856, 0.125, 0.2119], ["P", 0.1144, 0.875, 0.2119], ["P", 0.3856, 0.625, 0.2119], ["P", 0.6144, 0.375, 0.2119], ["P", 0.8856, 0.125, 0.2119], ["P", 0.6144, 0.875, 0.2119], ["P", 0.8856, 0.625, 0.2119], ["Ga", 0.0, 0.25, 0.1695], ["In", 0.25, 0.0, 0.1695], ["Ga", 0.0, 0.75, 0.1695], ["In", 0.25, 0.5, 0.1695], ["Ga", 0.5, 0.25, 0.1695], ["In", 0.75, 0.0, 0.1695], ["Ga", 0.5, 0.75, 0.1695], ["In", 0.75, 0.5, 0.1695], ["P", 0.1144, 0.125, 0.1271], ["P", 0.3856, 0.375, 0.1271], ["P", 0.1144, 0.625, 0.1271], ["P", 0.3856, 0.875, 0.1271], ["P", 0.6144, 0.125, 0.1271], ["P", 0.8856, 0.375, 0.1271], ["P", 0.6144, 0.625, 0.1271], ["P", 0.8856, 0.875, 0.1271], ["Ga", 0.0049, 0.9953, 0.0816], ["In", 0.2422, 0.2559, 0.0872], ["Ga", 0.9943, 0.5038, 0.0873], ["In", 0.243, 0.758, 0.0849], ["Ga", 0.5033, 0.0021, 0.0865], ["In", 0.7512, 0.2441, 0.0806], ["Ga", 0.5017, 0.4985, 0.0839], ["In", 0.7457, 0.7545, 0.0842], ["P", 0.1133, 0.3873, 0.0456], ["P", 0.3693, 0.118, 0.0493], ["P", 0.1257, 0.882, 0.0355], ["P", 0.38, 0.6272, 0.0451], ["P", 0.6114, 0.3734, 0.0374], ["P", 0.8892, 0.1123, 0.0358], ["P", 0.6315, 0.9015, 0.0435], ["P", 0.876, 0.6145, 0.0448], ["Ga", 0.0006, 0.2649, 0.0051], ["In", 0.3053, 0.9939, 0.9893], ["Ga", 0.0018, 0.7364, 0.0066], ["In", 0.2233, 0.531, 0.0025], ["Ga", 0.4579, 0.2577, 0.0072], ["In", 0.7902, 0.9835, 0.978], ["Ga", 0.4934, 0.7742, 0.0158], ["In", 0.7663, 0.4784, 0.9942], ["O", 0.9075, 0.321, 0.7284], ["O", 0.1304, 0.0702, 0.6224], ["Ti", 0.1016, 0.6049, 0.915], ["Ti", 0.2682, 0.5158, 0.8305], ["O", 0.9578, 0.5207, 0.519], ["O", 0.9644, 0.744, 0.5421], ["O", 0.5316, 0.2026, 0.7764], ["O", 0.886, 0.8103, 0.9731], ["Si", 0.2689, 0.1842, 0.7196], ["O", 0.8732, 0.0332, 0.8323], ["O", 0.2061, 0.8196, 0.8182], ["O", 0.7406, 0.3361, 0.5237], ["O", 0.3667, 0.4187, 0.4382], ["Ti", 0.2571, 0.4928, 0.474], ["O", 0.2476, 0.5192, 0.9402], ["O", 0.4532, 0.8614, 0.6798], ["O", 0.8331, 0.5064, 0.8395], ["O", 0.7276, 0.5871, 0.5032], ["O", 0.0504, 0.2219, 0.7836], ["O", 0.661, 0.2646, 0.7168], ["O", 0.164, 0.914, 0.5478], ["Ti", 0.8018, 0.7248, 0.5306], ["Si", 0.5442, 0.0613, 0.7836], ["Ti", 0.1865, 0.8644, 0.8698], ["O", 0.5132, 0.1081, 0.8926], ["O", 0.6214, 0.3343, 0.8505], ["O", 0.538, 0.1987, 0.5337], ["O", 0.3784, 0.8685, 0.5166], ["O", 0.5218, 0.7228, 0.6064], ["Ti", 0.0641, 0.0267, 0.6748], ["Ti", 0.684, 0.4582, 0.8207], ["Si", 0.8058, 0.028, 0.79], ["O", 0.5943, 0.7072, 0.9778], ["O", 0.5847, 0.9474, 0.5489], ["Si", 0.1883, 0.2142, 0.4925], ["O", 0.182, 0.7385, 0.5017], ["O", 0.9875, 0.0384, 0.5602], ["O", 0.5853, 0.5575, 0.7931], ["Ti", 0.9523, 0.8178, 0.734], ["Ti", 0.6922, 0.2777, 0.8943], ["Ti", 0.1835, 0.1973, 0.9151], ["O", 0.9776, 0.4632, 0.9073], ["O", 0.222, 0.0711, 0.9415], ["Ti", 0.3874, 0.0549, 0.8626], ["O", 0.5259, 0.0005, 0.7407], ["O", 0.5979, 0.5803, 0.4404], ["O", 0.418, 0.8569, 0.9741], ["Ti", 0.821, 0.4559, 0.5008], ["O", 0.0739, 0.9716, 0.8742], ["O", 0.1761, 0.3465, 0.4726], ["Ti", 0.1954, 0.2183, 0.8078], ["Ti", 0.5328, 0.6138, 0.4902], ["O", 0.4762, 0.4729, 0.9221], ["Ti", 0.5873, 0.9278, 0.6984], ["O", 0.4053, 0.2289, 0.7098], ["O", 0.6669, 0.0129, 0.8016], ["Ti", 0.9416, 0.0683, 0.8799], ["O", 0.803, 0.8922, 0.5333], ["O", 0.366, 0.3766, 0.9841], ["O", 0.6671, 0.7975, 0.7124], ["O", 0.1265, 0.1955, 0.534], ["Si", 0.3866, 0.4629, 0.5547], ["O", 0.8355, 0.2188, 0.885], ["O", 0.768, 0.4007, 0.9172], ["Si", 0.5572, 0.5443, 0.7459], ["O", 0.6466, 0.558, 0.8745], ["O", 0.3015, 0.3096, 0.9114], ["O", 0.0762, 0.2647, 0.9546], ["O", 0.2765, 0.1529, 0.7682], ["O", 0.6388, 0.2395, 0.4627], ["O", 0.7401, 0.3711, 0.78], ["O", 0.2518, 0.145, 0.8565], ["O", 0.333, 0.203, 0.4967], ["O", 0.4648, 0.6394, 0.7273], ["Si", 0.7327, 0.6756, 0.6991], ["O", 0.1586, 0.5474, 0.8676], ["Si", 0.8296, 0.7319, 0.9366], ["O", 0.3791, 0.6272, 0.4718], ["O", 0.7161, 0.8534, 0.6262], ["O", 0.4899, 0.7063, 0.9029], ["O", 0.0811, 0.6292, 0.9742], ["O", 0.1544, 0.7501, 0.9065], ["Si", 0.5176, 0.8951, 0.5098], ["O", 0.303, 0.7391, 0.5745], ["O", 0.3405, 0.9131, 0.4312], ["O", 0.5826, 0.7652, 0.5021], ["Si", 0.7787, 0.2772, 0.746], ["O", 0.3782, 0.3256, 0.5644], ["O", 0.0506, 0.7417, 0.7675], ["O", 0.86, 0.9232, 0.7623], ["O", 0.6828, 0.5638, 0.7235], ["O", 0.7331, 0.684, 0.5757], ["O", 0.1114, 0.5662, 0.4541], ["O", 0.5, 0.5002, 0.5272], ["O", 0.3269, 0.6817, 0.6518], ["Si", 0.0282, 0.2426, 0.7352], ["O", 0.1599, 0.2851, 0.7189], ["O", 0.9975, 0.1242, 0.7102], ["O", 0.87, 0.7021, 0.7071], ["Si", 0.1903, 0.7408, 0.7778], ["Ti", 0.9886, 0.9209, 0.5296], ["Si", 0.7172, 0.0024, 0.5501], ["Ti", 0.0232, 0.6553, 0.4974], ["O", 0.8934, 0.7081, 0.4721], ["O", 0.7857, 0.6001, 0.9493], ["Ti", 0.5624, 0.8031, 0.9384], ["O", 0.617, 0.9771, 0.9495], ["O", 0.8699, 0.4144, 0.4488], ["O", 0.7401, 0.1058, 0.5182], ["O", 0.6533, 0.2061, 0.9432], ["O", 0.8838, 0.0281, 0.927], ["Ti", 0.9375, 0.316, 0.9213], ["O", 0.3875, 0.5363, 0.5954], ["Si", 0.6626, 0.7266, 0.6162], ["O", 0.6984, 0.6429, 0.6528], ["O", 0.8084, 0.1506, 0.7655], ["O", 0.2205, 0.0759, 0.6937], ["O", 0.4434, 0.0199, 0.8147], ["O", 0.1539, 0.1354, 0.4523], ["Ti", 0.1609, 0.0729, 0.5723], ["Si", 0.5085, 0.5721, 0.8874], ["O", 0.8824, 0.3407, 0.9765], ["O", 0.9228, 0.6827, 0.9022], ["O", 0.3326, 0.9229, 0.8838], ["O", 0.042, 0.2095, 0.8856], ["O", 0.5457, 0.982, 0.4736], ["O", 0.328, 0.1006, 0.5661], ["Si", 0.5238, 0.2754, 0.734], ["Si", 0.5567, 0.1027, 0.9389], ["O", 0.7501, 0.0503, 0.5934], ["O", 0.2487, 0.3643, 0.8142], ["Si", 0.6598, 0.2211, 0.5095], ["O", 0.4117, 0.5453, 0.8528], ["Si", 0.3856, 0.6742, 0.6082], ["O", 0.4509, 0.1362, 0.9687], ["Si", 0.2599, 0.812, 0.5357], ["Ti", 0.3706, 0.7415, 0.7009], ["Ti", 0.8227, 0.54, 0.8905], ["O", 0.9088, 0.9898, 0.6488], ["Si", 0.7741, 0.9845, 0.6363], ["O", 0.2361, 0.6087, 0.7884], ["Si", 0.3967, 0.2008, 0.5413], ["O", 0.6812, 0.0292, 0.6701], ["O", 0.5007, 0.4148, 0.7394], ["O", 0.72, 0.8017, 0.9181], ["Si", 0.3514, 0.4178, 0.9373], ["O", 0.265, 0.7853, 0.7392], ["O", 0.0545, 0.8846, 0.7002], ["O", 0.2707, 0.4944, 0.527], ["O", 0.9965, 0.9584, 0.478]]}, "definitions": "The barrier for holes is the channel's valence edge less the insulator's, and that for electrons is the insulator's conduction edge less the channel's. By our own rule, the glass's valence edge passes over one filled level for every 20 anions, which in oxides usually puts it 0.2 to 0.7 eV under the highest, and with nitrogen can put it further. Its conduction edge passes over up to as many empty levels that are spread over fewer than ten atoms.", "run_times": ["r²SCAN and HSE06 on the channel's crystal in our DFT code (8 atoms): 85 s on 16 vCPUs (Intel Xeon).", "melt, quench and vibrations of the glass with PET-MAD, 6 runs (108 atoms): 1,523 to 1,794 s each on 4 vCPUs (AMD EPYC).", "r²SCAN relaxation of the glass in our DFT code, 6 runs (108 atoms): 120 to 545 s each on 16 vCPUs (AMD EPYC, Intel Xeon).", "levels of the glass in our DFT code, once with HSE06 and twice with dielectric-dependent PBE0, 6 runs (108 atoms): 301 to 599 s each on 16 vCPUs (AMD EPYC, Intel Xeon).", "melt and quench of the insulator on the channel with PET-MAD, 10 runs (238 atoms): 766 to 1,601 s each on 16 vCPUs (AMD EPYC, Intel Xeon).", "r²SCAN relaxation of the stack in our DFT code, 10 runs (238 atoms): 201 to 669 s each on 16 vCPUs (AMD EPYC, Intel Xeon)."]}